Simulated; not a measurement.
{"formula": "BaCdSn2F8", "space_group": "P2/m", "property": "one free layer's structure and bands, and the energy to peel it off the crystal", "method": {"name": "r²SCAN+rVV10, with HSE06 for the gap that is marked so", "program": "dft", "known_error": "In our tests its exfoliation energies lay within the wide scatter of measurements for three crystals and 35% under the one measurement for a fourth, the gaps of 11 monolayers were on average a fifth narrower than tunnelling spectra give on a substrate (which itself narrows them), and the ionisation energies of three dichalcogenides were within 0.15 eV of the usual values on a substrate, so that with the narrow gaps their affinities came out 0.4 to 0.6 eV too large, while wide-gap BN's ionisation energy was 1.5 eV too small. Those tests were all without HSE06."}, "notes": ["Energies are for each Å² that the layer has in the crystal.", "X lies along the layer's a, and Y along its b.", "The layer's other figures leave out spin–orbit coupling.", "The shortest contact between the crystal's layers is F–F.", "The layer was relaxed with about 14 Å of vacuum between its images, keeping its symmetry, and wasn't tested for distortions or unstable vibrations. Its cell is converged to about 0.3% by its stress, with any steps made between relaxations in fixed cells.", "The space group and the ground state are the bulk crystal's, as are the sizes of the errors in the later notes, though their warnings about the method hold for the layer too.", "The remaining notes are on the crystal's structure and ground state.", "The gap of a halide in r²SCAN+rVV10 is typically 25 to 35% too narrow, by our tests."], "caution": "Some of these results are doubtful; see the notes after them.", "structure": {"free_layer": {"layer_group_in_its_standard_setting": "p2/m11", "cell": {"a": 4.246, "b": 8.049, "gamma": 90.0}, "columns": ["element", "x", "y", "height_Å"], "atoms": [["Ba", 0.0, 0.0, 0.0], ["Cd", 0.0, 0.5, 0.0], ["Sn", 0.5, 0.7234, -2.748], ["Sn", 0.5, 0.2766, 2.748], ["F", 0.0, 0.7359, -2.01], ["F", 0.5, 0.9285, -1.508], ["F", 0.5, 0.5717, -1.138], ["F", 0.0, 0.2812, -1.074], ["F", 0.0, 0.7188, 1.074], ["F", 0.5, 0.4283, 1.138], ["F", 0.5, 0.0715, 1.508], ["F", 0.0, 0.2641, 2.01]], "relaxed_in": "r²SCAN+rVV10"}, "bulk_crystal": {"cell": {"a": 6.123, "b": 4.236, "c": 7.585, "beta": 89.44}, "sites": [["Ba", "1a", 0, 0, 0], ["Cd", "1c", 0, 0, 0.5], ["Sn", "2n", 0.446, 0.5, 0.7267], ["F", "2m", 0.223, 0, 0.2873], ["F", "2m", 0.3109, 0, 0.7451], ["F", "2n", 0.1177, 0.5, 0.6372], ["F", "2n", 0.2766, 0.5, 0.9746]], "relaxed_in": "r²SCAN+rVV10", "starting_structure": "a calculated one from the Alexandria database"}}, "values": {"exfoliation_energy_meV_per_Å2": 25.7, "exfoliation_energy_meV_per_atom": 69, "exfoliation_energy_without_relaxing_the_layer_meV_per_Å2": 40.4, "layer_band_gap_eV": 4.94, "layer_gap_is_direct": false, "layer_least_direct_gap_eV": 5.27, "layer_valence_top_at": "X", "layer_conduction_bottom_at": "Y", "layer_band_gap_hse06_eV": 5.53, "layer_band_gap_with_spin_orbit_eV": 4.93, "layer_ionisation_energy_eV": 6.61, "layer_electron_affinity_eV": 1.67, "layer_magnetic_order": "none", "layer_thickness_between_outermost_nuclei_Å": 5.5, "layer_strain_when_freed_percent": {"least": 0.2, "greatest": 6.1}, "layer_spacing_in_the_crystal_Å": 6.12, "shortest_contact_between_layers_Å": 2.77}, "ground_state": {"method": "r²SCAN+rVV10", "program": "dft", "energy_above_hull_meV_per_atom": 74, "magnetic_order": "none"}, "notes_on_the_results": {"notes": ["The layer changes its shape when it's freed, with atoms moving by up to 0.7 Å.", "Where the edges lie is less sure than the gap, since other valleys may come close.", "In HSE06, by the DFT code, at the same positions and without spin–orbit coupling, the layer's gap is 5.53 eV, indirect by 0.26 eV. The crystal's gap in HSE06 is 3.85 eV.", "In the DFT code's r²SCAN+rVV10, the layer's gap is 4.93 eV with spin–orbit coupling and 4.94 eV without.", "The remaining notes are on the crystal's structure and ground state.", "The crystal's relaxation moved far from the starting structure."]}, "run_times": {"this_property": ["r²SCAN+rVV10 single point, 12 runs (12 atoms): from 17 s to 38 s (both of those: 90 k-points) on 4 vCPUs (Intel Xeon), summing to 5.3 min.", "r²SCAN+rVV10 single point (12 atoms, 90 k-points): 10 s on 16 vCPUs (Intel Xeon).", "r²SCAN+rVV10 relaxation in a fixed cell, 6 runs (12 atoms, 18 k-points, cell with vacuum): from 9 s (4 steps) to 36 s (7 steps) on 16 vCPUs (Intel Xeon), summing to 1.9 min.", "r²SCAN+rVV10 single point with band energies, 4 runs (12 atoms, 18 k-points): from 17 s (bands at 67 k-points) to 30 s (bands at 67 k-points, cell with vacuum) on 16 vCPUs (Intel Xeon), summing to 88 s.", "r²SCAN+rVV10 single point with band energies, 2 runs (12 atoms, 18 k-points, bands at 10 k-points): 43 s and 49 s (cell with vacuum) on 4 vCPUs (Intel Xeon).", "HSE06 single point with band energies (12 atoms, 15 k-points, bands at 5 k-points, cell with vacuum): 24 s on 32 vCPUs (Intel Xeon).", "HSE06 single point with band energies (12 atoms, 45 k-points, bands at 3 k-points): 19 s on 16 vCPUs (Intel Xeon).", "r²SCAN+rVV10+SOC single point with band energies (12 atoms, 15 k-points, bands at 13 k-points, cell with vacuum): 26 s on 16 vCPUs (Intel Xeon).", "Together these used 1.8 vCPU-hours."]}}